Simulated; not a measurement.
{"material": "amorphous SiO₂/largely crystalline HfO₂ with an oxide layer of 75% Y and 25% Li", "family": "dipole layers between amorphous silica and largely crystalline hafnia", "design": {"dopant": "Li", "codopant": "Y", "share": 75}, "added_cations_1e14_per_cm2": {"Li": 1.81, "Y": 5.44}, "method": "Learned potentials made this structure. NEP89 quenched the two films, and PET-MAD relaxed them, and then, with every mass set to 25 u, melted the middle of the stack at 5000 K, held it at 3200 K for 4.5 ps, cooled it to 1400 K in 9 ps and then to 100 K, and relaxed it. r²SCAN at 500 eV (PAW, Γ point, dipole correction) then relaxed it for up to 12 steps, towards 0.12 eV/Å. Atoms tagged 0 stayed where the potentials put them, and those tagged 2 moved as one body. The undoped stacks' and crystalline oxides' values were calculated beforehand in the DFT code, with the same PAW files. A threshold shift is the vacuum step of a blank, which is the same stack with a layer of HfO₂, less this stack's.", "check_against_measurements": "This method missed its check: for six elements, differences between mean shifts were 0.32 V off, where 0.25 was allowed and predicting no change gives 0.44. That supports a large change's direction, and not its size. The other quantities are unchecked. No measured shift was compared for Li. Measured with Y alone, in other stacks: −0.14 V for 0.1 nm of its oxide, and −0.22 V for 0.7 nm (Zheng et al., IEEE Transactions on Electron Devices, 2022).", "limits": "There is no silicon channel, gate metal or fixed charge, and the layer was put at the interface by hand. The potentials have no explicit long-range electrostatics. PET-MAD's energies favour large dipoles more than r²SCAN's do, so it probably exaggerates differences between layers. The slab's free faces can set its gap. The melt's height is fixed by an assumed volume for each oxide, which the added thickness mostly repeats.", "note": "This is one small glass. Its step scatters from glass to glass by 0.6 to 1.2 V, depending on the layer, so only the mean of many is a prediction. A state's shares are as the DFT code divides it among the atoms, and another division would give other shares.", "zero_of_the_shifts": "The blank only adds HfO₂ to HfO₂, which should shift nothing, yet its vacuum step lies 0.26 ± 0.05 V from that of the stack with no layer, for an unknown cause. So the zero of these shifts is unsure by about that much, and those from the blank were mostly more negative than the measured ones.", "threshold_shift_of_all_cells_V": {"mean": -0.529, "standard_error": 0.073, "cells": 128, "mean_from_the_stack_with_no_layer": -0.265}, "r2SCAN": {"vacuum_step_hafnia_less_silica_eV": -1.779, "slab_gap_eV": 3.976, "highest_filled_state_shares": {"Si": 0.04, "O": 0.96, "Hf": 0.0, "Y": 0.0, "Li": 0.0}, "lowest_empty_state_shares": {"Si": 0.0, "O": 0.39, "Hf": 0.61, "Y": 0.0, "Li": 0.0}, "threshold_shift_V": 0.817, "largest_force_left_eV_per_angstrom": 0.11, "dopants": {"Li": {"effective_coordination_number": 3.64, "oxygen_bond_angstrom": 1.963, "share_of_its_oxygens_on_Si": 0.57, "share_of_its_oxygens_on_Hf": 0.43}, "Y": {"effective_coordination_number": 5.8, "oxygen_bond_angstrom": 2.293, "share_of_its_oxygens_on_Si": 0.36, "share_of_its_oxygens_on_Hf": 0.68}}, "Si_O_Si_bridges": 44, "oxygens_on_one_Si": 9, "O_O_bonds": 0}, "structure_from_the_learned_potentials": {"cell_angstrom": [10.5, 10.5, 29.0], "elements": "Si O Si O O Si Si O Si O O O O Si O Si O O O O Si O Si O O Si Si Si O O O O Si O O Si O O O Si O O O Si O Si O O O O O O O Si Si O O O O O O O Si Si Si O Si O O Si O O Hf Hf Hf Hf Hf O O O Hf Hf O Hf Hf O O O O O O Hf O O O O O O Hf Hf O Hf O O O O O O Hf O O O Hf O Hf O Hf Hf O O O O O Hf O Hf O O O O O Hf Hf O Hf Hf O O O O O O O O O O Y O Li Y Y Y O Y O O O O O O Li Y", "tags": "111100101001000000000101111000010101001010100010101100110001111111110011222122222111221121121212111112121112121222121121221212121221122121112122111111111111111111", "positions_angstrom": [[7.247, 4.779, 9.285], [1.909, 5.343, 15.349], [10.173, 9.699, 12.45], [0.818, 9.971, 13.534], [0.617, 8.298, 5.917], [5.634, 7.336, 8.598], [2.441, 6.765, 14.671], [6.863, 6.361, 9.047], [7.721, 8.033, 12.775], [8.092, 10.269, 7.993], [0.619, 5.64, 6.053], [4.977, 7.907, 9.957], [3.835, 1.949, 5.427], [0.667, 4.243, 6.883], [4.625, 6.351, 7.772], [8.202, 0.136, 6.399], [4.425, 3.103, 7.668], [7.179, 9.641, 5.587], [0.771, 4.534, 8.481], [8.822, 2.155, 8.627], [4.677, 1.736, 8.506], [2.841, 4.955, 12.551], [8.435, 2.931, 7.26], [2.405, 8.766, 9.76], [5.582, 4.193, 13.073], [1.554, 5.838, 12.106], [3.194, 1.104, 10.949], [1.352, 7.004, 6.513], [7.817, 1.752, 6.276], [5.42, 7.312, 5.425], [9.778, 3.491, 6.56], [0.086, 9.486, 10.858], [3.579, 0.453, 6.07], [6.919, 1.965, 12.273], [2.006, 3.444, 6.45], [3.721, 8.703, 10.711], [9.753, 10.49, 5.918], [1.272, 7.04, 8.146], [3.608, 7.842, 12.03], [5.799, 8.831, 5.992], [4.104, 10.244, 11.025], [2.869, 7.014, 5.964], [2.976, 1.765, 12.389], [7.788, 0.97, 9.042], [6.238, 1.427, 8.83], [0.658, 9.84, 6.415], [6.283, 4.146, 10.523], [2.009, 0.063, 5.86], [10.005, 6.554, 10.077], [0.725, 9.852, 8.024], [7.95, 0.364, 10.47], [7.04, 9.549, 12.451], [3.978, 0.544, 7.648], [3.627, 3.347, 6.272], [9.096, 5.649, 11.23], [1.781, 0.752, 10.165], [5.976, 8.555, 7.584], [4.214, 4.76, 5.674], [7.401, 4.099, 7.784], [1.503, 6.96, 13.332], [8.186, 4.4, 12.408], [3.993, 2.062, 9.927], [6.78, 3.634, 12.084], [0.804, 6.004, 9.297], [7.681, 0.522, 12.037], [7.971, 6.869, 11.61], [1.176, 9.827, 9.64], [8.668, 4.63, 9.996], [4.566, 9.791, 5.509], [4.319, 6.324, 6.169], [9.197, 0.54, 12.631], [1.898, 6.006, 10.516], [6.943, 4.362, 22.043], [9.531, 2.609, 23.142], [4.28, 9.611, 23.134], [2.472, 0.774, 17.927], [9.533, 9.609, 23.139], [8.384, 0.862, 23.567], [5.534, 6.11, 21.558], [2.812, 6.111, 21.754], [1.697, 4.362, 22.045], [2.758, 7.881, 18.182], [6.303, 0.848, 19.909], [0.146, 2.695, 19.462], [9.53, 6.108, 23.141], [5.574, 4.365, 23.518], [6.723, 7.825, 19.753], [1.561, 0.819, 16.155], [0.324, 7.864, 23.508], [4.202, 7.789, 19.62], [1.374, 9.408, 17.914], [1.697, 7.862, 22.038], [1.524, 7.808, 19.894], [8.382, 4.362, 23.569], [9.396, 9.659, 17.695], [0.323, 4.357, 23.515], [6.742, 5.853, 17.645], [1.475, 0.893, 19.752], [0.099, 6.008, 16.192], [0.134, 2.45, 15.978], [9.345, 2.785, 17.814], [6.946, 7.857, 22.039], [4.305, 4.457, 19.37], [2.81, 2.614, 21.758], [3.924, 2.093, 18.312], [9.222, 1.013, 15.967], [6.843, 2.631, 17.936], [0.285, 2.604, 21.559], [5.453, 2.694, 19.416], [8.064, 6.108, 21.748], [4.238, 3.968, 15.879], [5.531, 2.62, 21.558], [6.947, 0.862, 22.04], [2.81, 9.612, 21.746], [0.016, 9.566, 19.431], [5.573, 0.863, 23.506], [8.238, 0.868, 17.783], [5.533, 9.502, 19.355], [8.384, 7.855, 23.567], [1.436, 4.343, 19.899], [8.059, 2.614, 21.753], [3.133, 7.866, 23.565], [6.823, 9.776, 17.813], [4.28, 2.613, 23.144], [1.414, 6.166, 17.877], [1.694, 0.862, 22.04], [3.882, 9.77, 18.127], [3.133, 0.86, 23.565], [9.38, 5.823, 17.854], [0.282, 9.613, 21.554], [5.574, 7.862, 23.51], [5.377, 6.153, 19.314], [8.055, 4.298, 18.341], [3.133, 4.365, 23.575], [4.282, 6.112, 23.144], [0.153, 6.057, 19.519], [5.533, 9.608, 21.551], [9.504, 7.816, 19.553], [9.383, 0.888, 19.503], [6.745, 4.414, 19.9], [0.289, 6.107, 21.561], [9.53, 7.625, 15.932], [0.324, 0.857, 23.513], [8.056, 9.609, 21.757], [9.403, 4.329, 19.85], [1.959, 7.86, 15.802], [5.459, 5.649, 15.721], [6.661, 7.264, 13.745], [1.346, 1.232, 13.219], [0.292, 9.506, 15.684], [2.958, 4.338, 17.668], [8.164, 7.856, 17.806], [9.274, 8.469, 13.094], [3.185, 3.387, 13.907], [4.153, 6.408, 17.483], [9.76, 4.327, 15.569], [10.481, 5.27, 12.182], [1.335, 2.776, 17.706], [1.077, 2.759, 14.276], [4.041, 6.643, 14.439], [9.764, 4.094, 13.547], [5.017, 6.339, 12.376]]}, "structure_after_r2SCAN": {"cell_angstrom": [10.5, 10.5, 29.0], "elements": "Si O Si O O Si Si O Si O O O O Si O Si O O O O Si O Si O O Si Si Si O O O O Si O O Si O O O Si O O O Si O Si O O O O O O O Si Si O O O O O O O Si Si Si O Si O O Si O O Hf Hf Hf Hf Hf O O O Hf Hf O Hf Hf O O O O O O Hf O O O O O O Hf Hf O Hf O O O O O O Hf O O O Hf O Hf O Hf Hf O O O O O Hf O Hf O O O O O Hf Hf O Hf Hf O O O O O O O O O O Y O Li Y Y Y O Y O O O O O O Li Y", "tags": "111100101001000000000101111000010101001010100010101100110001111111110011222122222111221121121212111112121112121222121121221212121221122121112122111111111111111111", "positions_angstrom": [[7.312, 4.8, 9.266], [2.231, 5.012, 14.996], [10.287, 9.66, 12.316], [1.054, 9.78, 13.264], [0.617, 8.298, 5.917], [5.634, 7.336, 8.598], [2.768, 6.487, 14.428], [6.863, 6.361, 9.047], [7.892, 7.934, 12.78], [8.092, 10.269, 7.993], [0.619, 5.64, 6.053], [4.994, 7.789, 9.99], [3.835, 1.949, 5.427], [0.667, 4.243, 6.883], [4.625, 6.351, 7.772], [8.202, 0.136, 6.399], [4.425, 3.103, 7.668], [7.179, 9.641, 5.587], [0.771, 4.534, 8.481], [8.822, 2.155, 8.627], [4.677, 1.736, 8.506], [3.108, 4.811, 12.266], [8.435, 2.931, 7.26], [2.428, 8.696, 9.8], [5.891, 4.207, 13.085], [1.765, 5.658, 11.936], [3.319, 1.003, 10.906], [1.352, 7.004, 6.513], [7.817, 1.752, 6.276], [5.42, 7.312, 5.425], [9.778, 3.491, 6.56], [0.05, 9.446, 10.713], [3.579, 0.453, 6.07], [7.057, 1.912, 12.289], [2.006, 3.444, 6.45], [3.767, 8.646, 10.717], [9.753, 10.49, 5.918], [1.272, 7.04, 8.146], [3.767, 7.839, 12.078], [5.799, 8.831, 5.992], [4.264, 10.172, 10.84], [2.869, 7.014, 5.964], [3.315, 1.516, 12.41], [7.788, 0.97, 9.042], [6.238, 1.427, 8.83], [0.658, 9.84, 6.415], [6.41, 4.156, 10.551], [2.009, 0.063, 5.86], [10.151, 6.533, 10.157], [0.725, 9.852, 8.024], [7.947, 0.326, 10.454], [7.191, 9.451, 12.457], [3.978, 0.544, 7.648], [3.627, 3.347, 6.272], [9.26, 5.529, 11.212], [1.868, 0.673, 10.197], [5.976, 8.555, 7.584], [4.214, 4.76, 5.674], [7.401, 4.099, 7.784], [1.712, 6.739, 13.191], [8.456, 4.243, 12.288], [4.003, 2.076, 9.924], [6.994, 3.568, 12.053], [0.88, 5.983, 9.279], [7.788, 0.443, 12.031], [8.126, 6.744, 11.634], [1.222, 9.787, 9.61], [8.766, 4.662, 9.888], [4.566, 9.791, 5.509], [4.319, 6.324, 6.169], [9.326, 0.488, 12.559], [2.081, 5.964, 10.377], [7.341, 3.92, 21.593], [9.928, 2.167, 22.692], [4.678, 9.17, 22.684], [2.829, 0.362, 17.477], [9.93, 9.167, 22.689], [8.781, 0.421, 23.117], [5.932, 5.668, 21.109], [3.21, 5.669, 21.304], [2.094, 3.92, 21.596], [3.112, 7.487, 17.746], [6.723, 0.409, 19.449], [0.518, 2.251, 19.035], [9.927, 5.666, 22.691], [5.972, 3.923, 23.068], [7.098, 7.391, 19.312], [1.928, 0.409, 15.675], [0.721, 7.422, 23.058], [4.577, 7.382, 19.207], [1.707, 9.045, 17.509], [2.094, 7.42, 21.588], [1.895, 7.379, 19.455], [8.78, 3.92, 23.12], [9.722, 9.199, 17.286], [0.721, 3.916, 23.066], [7.094, 5.412, 17.21], [1.86, 0.48, 19.328], [0.37, 5.517, 15.782], [0.42, 1.996, 15.615], [9.691, 2.306, 17.419], [7.343, 7.415, 21.59], [4.704, 4.022, 18.981], [3.207, 2.172, 21.308], [4.273, 1.666, 17.919], [9.542, 0.53, 15.588], [7.193, 2.186, 17.473], [0.683, 2.162, 21.11], [5.832, 2.256, 18.966], [8.462, 5.666, 21.298], [4.552, 3.595, 15.578], [5.928, 2.178, 21.108], [7.344, 0.42, 21.59], [3.207, 9.171, 21.296], [0.365, 9.131, 19.009], [5.97, 0.422, 23.057], [8.555, 0.408, 17.396], [5.889, 9.064, 18.916], [8.781, 7.413, 23.117], [1.827, 3.901, 19.453], [8.457, 2.172, 21.303], [3.531, 7.424, 23.115], [7.157, 9.314, 17.374], [4.678, 2.172, 22.694], [1.73, 5.739, 17.449], [2.092, 0.42, 21.59], [4.23, 9.358, 17.712], [3.531, 0.418, 23.115], [9.7, 5.404, 17.459], [0.68, 9.171, 21.104], [5.972, 7.42, 23.061], [5.735, 5.733, 18.874], [8.418, 3.848, 17.89], [3.53, 3.923, 23.125], [4.679, 5.67, 22.694], [0.505, 5.627, 19.082], [5.93, 9.166, 21.101], [9.867, 7.375, 19.133], [9.742, 0.434, 19.093], [7.142, 3.961, 19.453], [0.687, 5.665, 21.111], [9.882, 7.154, 15.523], [0.721, 0.415, 23.064], [8.454, 9.167, 21.308], [9.78, 3.883, 19.406], [2.417, 7.576, 15.577], [5.849, 5.257, 15.284], [6.873, 7.14, 13.756], [2.089, 0.713, 13.568], [0.563, 9.069, 15.331], [3.298, 3.94, 17.342], [8.494, 7.407, 17.39], [9.439, 8.428, 13.056], [3.415, 3.265, 13.698], [4.49, 5.991, 17.123], [9.976, 3.862, 15.242], [10.722, 5.033, 12.037], [1.682, 2.332, 17.276], [1.343, 2.483, 13.972], [4.339, 6.317, 14.166], [10.168, 3.561, 13.177], [5.195, 6.263, 12.114]]}, "run_times": ["melt and quench of 2 cells with the learned potential PET-MAD, 64 runs (162 atoms): 1,920 to 5,790 s each on 4 vCPUs (AMD EPYC, Intel Xeon).", "r²SCAN relaxation, 128 runs (162 atoms): 92 to 1,271 s each on 16 vCPUs (AMD EPYC, Intel Xeon).", "HSE06 single point, 4 runs (162 atoms): 438 to 804 s each on 16 vCPUs (AMD EPYC, Intel Xeon)."]}